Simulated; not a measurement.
{"series": "dissociative adsorption, as the site's atoms change (reaction: GeH₄(g) → GeH₃* + H*; crystal: Si; face: (001)-2×1; cover of the other sites: H; site: the two atoms of one dimer)", "what_changes": "the site's atoms", "about": "These values are gathered from the members' own records, and the series may have further members that aren't given here. A pair of members is compared in the methods that have both. The methods disagree on it if two put it in opposite orders, each by more than any stated margin, and it's otherwise too close to tell if one is within that margin. Signs are counted likewise. A percentage is null where the mean size is within the margin. Agreement between methods doesn't show that they're right.", "quantities": [{"quantity": "the barrier from the lowest earlier minimum on the surface to the saddle, in eV", "methods_and_checks": ["Plane-wave PAW DFT on slabs in the DFT code, with no zero-point terms. A learned potential proposed the structures, r²SCAN+rVV10 converged them, and any other method is a single point on those. This sort of step missed our check against measurements. Against 3 measured activation energies of hydrides' and HCl's sticking on Si(001) and Ge(001), with zero-point terms added and the lowest of our mechanisms for each, r²SCAN+rVV10 was off by 0.33 eV on average (98% of their mean size), and too low in each. On the same structures the error was 0.26 eV (77%) in HSE06-D3(BJ), 0.21 eV (62%) in rev-vdW-DF2, 0.19 eV (57%) in RPBE. An apparent activation energy of sticking is only a rough measure of the saddle's energy from the gas. RPBE has no dispersion term, so can put a state that dispersion binds, as it does a large adsorbed molecule, far too high. The methods' agreement is therefore also counted without it. A value “on a cluster” is a hybrid's on the slab, corrected to the named method on a cluster that is cut from it, and so isn't independent of that hybrid's."], "members": [{"member": "at the two atoms of one dimer (bare Ge and bare Ge)", "r²SCAN+rVV10": 0.55, "CCSD(T) on a cluster": 0.71, "HSE06-D3(BJ)": 0.59, "rev-vdW-DF2": 0.61, "RPBE": 0.63, "ωB97M-V": 0.76}, {"member": "at the two atoms of one dimer (bare Si and bare Ge)", "r²SCAN+rVV10": 0.37, "CCSD(T) on a cluster": 0.49, "HSE06-D3(BJ)": 0.38, "rev-vdW-DF2": 0.42, "RPBE": 0.43, "ωB97M-V": 0.51}, {"member": "at the two atoms of one dimer (bare Si and bare Si)", "r²SCAN+rVV10": 0.31, "CCSD(T) on a cluster": 0.42, "HSE06-D3(BJ)": 0.3, "rev-vdW-DF2": 0.35, "RPBE": 0.35, "ωB97M-V on a cluster": 0.41}], "agreement": {"margin": 0.03, "all methods but CCSD(T) on a cluster and RPBE and ωB97M-V on a cluster": {"on_each_member's_sign": {"agree": 3, "disagree": 0}, "on_each_pair's_order": {"agree": 3, "disagree": 0}}, "all methods": {"on_each_member's_sign": {"agree": 3, "disagree": 0}, "on_each_pair's_order": {"agree": 3, "disagree": 0}}, "HSE06-D3(BJ) against r²SCAN+rVV10": {"on_each_member's_sign": {"agree": 3, "disagree": 0}, "on_each_pair's_order": {"agree": 3, "disagree": 0}, "mean_difference": 0.0133, "mean_absolute_difference_as_percent_of_the_mean_size": 4.9, "mean_absolute_difference_in_changes_between_members_as_percent_of_their_mean_size": 20.8}, "rev-vdW-DF2 against r²SCAN+rVV10": {"on_each_member's_sign": {"agree": 3, "disagree": 0}, "on_each_pair's_order": {"agree": 3, "disagree": 0}, "mean_difference": 0.05, "mean_absolute_difference_as_percent_of_the_mean_size": 12.2, "mean_absolute_difference_in_changes_between_members_as_percent_of_their_mean_size": 8.3}, "ωB97M-V against r²SCAN+rVV10": {"on_each_member's_sign": {"agree": 2, "disagree": 0}, "on_each_pair's_order": {"agree": 1, "disagree": 0}, "mean_difference": 0.175, "mean_absolute_difference_as_percent_of_the_mean_size": 38.0, "mean_absolute_difference_in_changes_between_members_as_percent_of_their_mean_size": 38.9}, "CCSD(T) on a cluster against r²SCAN+rVV10": {"on_each_member's_sign": {"agree": 3, "disagree": 0}, "on_each_pair's_order": {"agree": 3, "disagree": 0}, "mean_difference": 0.13, "mean_absolute_difference_as_percent_of_the_mean_size": 31.7, "mean_absolute_difference_in_changes_between_members_as_percent_of_their_mean_size": 20.8}, "RPBE against r²SCAN+rVV10": {"on_each_member's_sign": {"agree": 3, "disagree": 0}, "on_each_pair's_order": {"agree": 3, "disagree": 0}, "mean_difference": 0.06, "mean_absolute_difference_as_percent_of_the_mean_size": 14.6, "mean_absolute_difference_in_changes_between_members_as_percent_of_their_mean_size": 16.7}}}, {"quantity": "the largest rise on the whole way from the reactants to the products, any desorption included, in eV", "methods_and_checks": ["Plane-wave PAW DFT on slabs in the DFT code, with no zero-point terms. A learned potential proposed the structures, r²SCAN+rVV10 converged them, and any other method is a single point on those. This sort of step missed our check against measurements. Against 3 measured activation energies of hydrides' and HCl's sticking on Si(001) and Ge(001), with zero-point terms added and the lowest of our mechanisms for each, r²SCAN+rVV10 was off by 0.33 eV on average (98% of their mean size), and too low in each. On the same structures the error was 0.26 eV (77%) in HSE06-D3(BJ), 0.21 eV (62%) in rev-vdW-DF2, 0.19 eV (57%) in RPBE. An apparent activation energy of sticking is only a rough measure of the saddle's energy from the gas. RPBE has no dispersion term, so can put a state that dispersion binds, as it does a large adsorbed molecule, far too high. The methods' agreement is therefore also counted without it. A value “on a cluster” is a hybrid's on the slab, corrected to the named method on a cluster that is cut from it, and so isn't independent of that hybrid's."], "members": [{"member": "at the two atoms of one dimer (bare Ge and bare Ge)", "r²SCAN+rVV10": 0.55, "CCSD(T) on a cluster": 0.71, "HSE06-D3(BJ)": 0.59, "rev-vdW-DF2": 0.61, "RPBE": 0.68, "ωB97M-V": 0.76}, {"member": "at the two atoms of one dimer (bare Si and bare Ge)", "r²SCAN+rVV10": 0.37, "CCSD(T) on a cluster": 0.49, "HSE06-D3(BJ)": 0.38, "rev-vdW-DF2": 0.42, "RPBE": 0.43, "ωB97M-V": 0.51}, {"member": "at the two atoms of one dimer (bare Si and bare Si)", "r²SCAN+rVV10": 0.31, "CCSD(T) on a cluster": 0.42, "HSE06-D3(BJ)": 0.3, "rev-vdW-DF2": 0.35, "RPBE": 0.38, "ωB97M-V on a cluster": 0.41}], "agreement": {"margin": 0.03, "all methods but CCSD(T) on a cluster and RPBE and ωB97M-V on a cluster": {"on_each_member's_sign": {"agree": 3, "disagree": 0}, "on_each_pair's_order": {"agree": 3, "disagree": 0}}, "all methods": {"on_each_member's_sign": {"agree": 3, "disagree": 0}, "on_each_pair's_order": {"agree": 3, "disagree": 0}}, "HSE06-D3(BJ) against r²SCAN+rVV10": {"on_each_member's_sign": {"agree": 3, "disagree": 0}, "on_each_pair's_order": {"agree": 3, "disagree": 0}, "mean_difference": 0.0133, "mean_absolute_difference_as_percent_of_the_mean_size": 4.9, "mean_absolute_difference_in_changes_between_members_as_percent_of_their_mean_size": 20.8}, "rev-vdW-DF2 against r²SCAN+rVV10": {"on_each_member's_sign": {"agree": 3, "disagree": 0}, "on_each_pair's_order": {"agree": 3, "disagree": 0}, "mean_difference": 0.05, "mean_absolute_difference_as_percent_of_the_mean_size": 12.2, "mean_absolute_difference_in_changes_between_members_as_percent_of_their_mean_size": 8.3}, "ωB97M-V against r²SCAN+rVV10": {"on_each_member's_sign": {"agree": 2, "disagree": 0}, "on_each_pair's_order": {"agree": 1, "disagree": 0}, "mean_difference": 0.175, "mean_absolute_difference_as_percent_of_the_mean_size": 38.0, "mean_absolute_difference_in_changes_between_members_as_percent_of_their_mean_size": 38.9}, "CCSD(T) on a cluster against r²SCAN+rVV10": {"on_each_member's_sign": {"agree": 3, "disagree": 0}, "on_each_pair's_order": {"agree": 3, "disagree": 0}, "mean_difference": 0.13, "mean_absolute_difference_as_percent_of_the_mean_size": 31.7, "mean_absolute_difference_in_changes_between_members_as_percent_of_their_mean_size": 20.8}, "RPBE against r²SCAN+rVV10": {"on_each_member's_sign": {"agree": 3, "disagree": 0}, "on_each_pair's_order": {"agree": 3, "disagree": 0}, "mean_difference": 0.0867, "mean_absolute_difference_as_percent_of_the_mean_size": 21.1, "mean_absolute_difference_in_changes_between_members_as_percent_of_their_mean_size": 29.2}}}, {"quantity": "the saddle's energy from the gas, in eV", "methods_and_checks": ["Plane-wave PAW DFT on slabs in the DFT code, with no zero-point terms. A learned potential proposed the structures, r²SCAN+rVV10 converged them, and any other method is a single point on those. This sort of step missed our check against measurements. Against 3 measured activation energies of hydrides' and HCl's sticking on Si(001) and Ge(001), with zero-point terms added and the lowest of our mechanisms for each, r²SCAN+rVV10 was off by 0.33 eV on average (98% of their mean size), and too low in each. On the same structures the error was 0.26 eV (77%) in HSE06-D3(BJ), 0.21 eV (62%) in rev-vdW-DF2, 0.19 eV (57%) in RPBE. An apparent activation energy of sticking is only a rough measure of the saddle's energy from the gas. RPBE has no dispersion term, so can put a state that dispersion binds, as it does a large adsorbed molecule, far too high. The methods' agreement is therefore also counted without it. A value “on a cluster” is a hybrid's on the slab, corrected to the named method on a cluster that is cut from it, and so isn't independent of that hybrid's."], "members": [{"member": "at the two atoms of one dimer (bare Ge and bare Ge)", "r²SCAN+rVV10": 0.22, "CCSD(T) on a cluster": 0.4, "HSE06-D3(BJ)": 0.16, "rev-vdW-DF2": 0.31, "RPBE": 0.68, "ωB97M-V": 0.37}, {"member": "at the two atoms of one dimer (bare Si and bare Ge)", "r²SCAN+rVV10": -0.02, "CCSD(T) on a cluster": 0.14, "HSE06-D3(BJ)": -0.09, "rev-vdW-DF2": 0.06, "RPBE": 0.43, "ωB97M-V": 0.07}, {"member": "at the two atoms of one dimer (bare Si and bare Si)", "r²SCAN+rVV10": -0.02, "CCSD(T) on a cluster": 0.15, "HSE06-D3(BJ)": -0.14, "rev-vdW-DF2": 0.03, "RPBE": 0.38, "ωB97M-V on a cluster": 0.03}], "agreement": {"margin": 0.03, "all methods but CCSD(T) on a cluster and RPBE and ωB97M-V on a cluster": {"on_each_member's_sign": {"agree": 1, "disagree": 1, "too_close_to_tell": 1}, "on_each_pair's_order": {"agree": 2, "disagree": 0, "too_close_to_tell": 1}}, "all methods": {"on_each_member's_sign": {"agree": 1, "disagree": 2}, "on_each_pair's_order": {"agree": 2, "disagree": 0, "too_close_to_tell": 1}}, "HSE06-D3(BJ) against r²SCAN+rVV10": {"on_each_member's_sign": {"agree": 1, "disagree": 0, "too_close_to_tell": 2}, "on_each_pair's_order": {"agree": 2, "disagree": 0, "too_close_to_tell": 1}, "mean_difference": -0.0833, "mean_absolute_difference_as_percent_of_the_mean_size": 96.2, "mean_absolute_difference_in_changes_between_members_as_percent_of_their_mean_size": 25.0}, "rev-vdW-DF2 against r²SCAN+rVV10": {"on_each_member's_sign": {"agree": 1, "disagree": 0, "too_close_to_tell": 2}, "on_each_pair's_order": {"agree": 2, "disagree": 0, "too_close_to_tell": 1}, "mean_difference": 0.0733, "mean_absolute_difference_as_percent_of_the_mean_size": 84.6, "mean_absolute_difference_in_changes_between_members_as_percent_of_their_mean_size": 16.7}, "ωB97M-V against r²SCAN+rVV10": {"on_each_member's_sign": {"agree": 1, "disagree": 0, "too_close_to_tell": 1}, "on_each_pair's_order": {"agree": 1, "disagree": 0}, "mean_difference": 0.12, "mean_absolute_difference_as_percent_of_the_mean_size": 100.0, "mean_absolute_difference_in_changes_between_members_as_percent_of_their_mean_size": 25.0}, "CCSD(T) on a cluster against r²SCAN+rVV10": {"on_each_member's_sign": {"agree": 1, "disagree": 0, "too_close_to_tell": 2}, "on_each_pair's_order": {"agree": 2, "disagree": 0, "too_close_to_tell": 1}, "mean_difference": 0.17, "mean_absolute_difference_as_percent_of_the_mean_size": 196.2, "mean_absolute_difference_in_changes_between_members_as_percent_of_their_mean_size": 8.3}, "RPBE against r²SCAN+rVV10": {"on_each_member's_sign": {"agree": 1, "disagree": 0, "too_close_to_tell": 2}, "on_each_pair's_order": {"agree": 2, "disagree": 0, "too_close_to_tell": 1}, "mean_difference": 0.437, "mean_absolute_difference_as_percent_of_the_mean_size": 503.8, "mean_absolute_difference_in_changes_between_members_as_percent_of_their_mean_size": 25.0}}}, {"quantity": "the adsorption energy, in eV", "methods_and_checks": ["Plane-wave PAW DFT on slabs in the DFT code, with no zero-point terms. A learned potential proposed the structures, r²SCAN+rVV10 converged them, and any other method is a single point on those. This sort of step missed our check against measurements. Against 3 measured activation energies of hydrides' and HCl's sticking on Si(001) and Ge(001), with zero-point terms added and the lowest of our mechanisms for each, r²SCAN+rVV10 was off by 0.33 eV on average (98% of their mean size), and too low in each. On the same structures the error was 0.26 eV (77%) in HSE06-D3(BJ), 0.21 eV (62%) in rev-vdW-DF2, 0.19 eV (57%) in RPBE. An apparent activation energy of sticking is only a rough measure of the saddle's energy from the gas. RPBE has no dispersion term, so can put a state that dispersion binds, as it does a large adsorbed molecule, far too high. The methods' agreement is therefore also counted without it. A value “on a cluster” is a hybrid's on the slab, corrected to the named method on a cluster that is cut from it, and so isn't independent of that hybrid's."], "members": [{"member": "at the two atoms of one dimer (bare Ge and bare Ge)", "r²SCAN+rVV10": -0.33, "CCSD(T) on a cluster": -0.31, "HSE06-D3(BJ)": -0.43, "rev-vdW-DF2": -0.3, "RPBE": 0.05, "ωB97M-V": -0.38}, {"member": "at the two atoms of one dimer (bare Si and bare Ge)", "r²SCAN+rVV10": -0.39, "CCSD(T) on a cluster": -0.35, "HSE06-D3(BJ)": -0.47, "rev-vdW-DF2": -0.36, "RPBE": 0.0, "ωB97M-V": -0.44}, {"member": "at the two atoms of one dimer (bare Si and bare Si)", "r²SCAN+rVV10": -0.33, "CCSD(T) on a cluster": -0.27, "HSE06-D3(BJ)": -0.43, "rev-vdW-DF2": -0.32, "RPBE": 0.03, "ωB97M-V on a cluster": -0.38}], "agreement": {"margin": 0.03, "all methods but CCSD(T) on a cluster and RPBE and ωB97M-V on a cluster": {"on_each_member's_sign": {"agree": 3, "disagree": 0}, "on_each_pair's_order": {"agree": 2, "disagree": 0, "too_close_to_tell": 1}}, "all methods": {"on_each_member's_sign": {"agree": 0, "disagree": 1, "too_close_to_tell": 2}, "on_each_pair's_order": {"agree": 1, "disagree": 0, "too_close_to_tell": 2}}, "HSE06-D3(BJ) against r²SCAN+rVV10": {"on_each_member's_sign": {"agree": 3, "disagree": 0}, "on_each_pair's_order": {"agree": 2, "disagree": 0, "too_close_to_tell": 1}, "mean_difference": -0.0933, "mean_absolute_difference_as_percent_of_the_mean_size": 26.7, "mean_absolute_difference_in_changes_between_members_as_percent_of_their_mean_size": 33.3}, "rev-vdW-DF2 against r²SCAN+rVV10": {"on_each_member's_sign": {"agree": 3, "disagree": 0}, "on_each_pair's_order": {"agree": 2, "disagree": 0, "too_close_to_tell": 1}, "mean_difference": 0.0233, "mean_absolute_difference_as_percent_of_the_mean_size": 6.7, "mean_absolute_difference_in_changes_between_members_as_percent_of_their_mean_size": 33.3}, "ωB97M-V against r²SCAN+rVV10": {"on_each_member's_sign": {"agree": 2, "disagree": 0}, "on_each_pair's_order": {"agree": 1, "disagree": 0}, "mean_difference": -0.05, "mean_absolute_difference_as_percent_of_the_mean_size": 13.9, "mean_absolute_difference_in_changes_between_members_as_percent_of_their_mean_size": 0.0}, "CCSD(T) on a cluster against r²SCAN+rVV10": {"on_each_member's_sign": {"agree": 3, "disagree": 0}, "on_each_pair's_order": {"agree": 2, "disagree": 0, "too_close_to_tell": 1}, "mean_difference": 0.04, "mean_absolute_difference_as_percent_of_the_mean_size": 11.4, "mean_absolute_difference_in_changes_between_members_as_percent_of_their_mean_size": 66.7}, "RPBE against r²SCAN+rVV10": {"on_each_member's_sign": {"agree": 0, "disagree": 1, "too_close_to_tell": 2}, "on_each_pair's_order": {"agree": 1, "disagree": 0, "too_close_to_tell": 2}, "mean_difference": 0.377, "mean_absolute_difference_as_percent_of_the_mean_size": 107.6, "mean_absolute_difference_in_changes_between_members_as_percent_of_their_mean_size": 50.0}}}, {"quantity": "the reaction energy, in eV", "methods_and_checks": ["Plane-wave PAW DFT on slabs in the DFT code, with no zero-point terms. A learned potential proposed the structures, r²SCAN+rVV10 converged them, and any other method is a single point on those. This sort of step missed our check against measurements. Against 3 measured activation energies of hydrides' and HCl's sticking on Si(001) and Ge(001), with zero-point terms added and the lowest of our mechanisms for each, r²SCAN+rVV10 was off by 0.33 eV on average (98% of their mean size), and too low in each. On the same structures the error was 0.26 eV (77%) in HSE06-D3(BJ), 0.21 eV (62%) in rev-vdW-DF2, 0.19 eV (57%) in RPBE. An apparent activation energy of sticking is only a rough measure of the saddle's energy from the gas. RPBE has no dispersion term, so can put a state that dispersion binds, as it does a large adsorbed molecule, far too high. The methods' agreement is therefore also counted without it. A value “on a cluster” is a hybrid's on the slab, corrected to the named method on a cluster that is cut from it, and so isn't independent of that hybrid's."], "members": [{"member": "at the two atoms of one dimer (bare Ge and bare Ge)", "r²SCAN+rVV10": -1.95, "CCSD(T) on a cluster": -2.04, "HSE06-D3(BJ)": -2.05, "rev-vdW-DF2": -1.64, "RPBE": -1.25, "ωB97M-V": -2.07}, {"member": "at the two atoms of one dimer (bare Si and bare Ge)", "r²SCAN+rVV10": -2.26, "CCSD(T) on a cluster": -2.35, "HSE06-D3(BJ)": -2.35, "rev-vdW-DF2": -1.99, "RPBE": -1.6, "ωB97M-V": -2.38}, {"member": "at the two atoms of one dimer (bare Si and bare Si)", "r²SCAN+rVV10": -2.51, "CCSD(T) on a cluster": -2.51, "HSE06-D3(BJ)": -2.59, "rev-vdW-DF2": -2.29, "RPBE": -1.92, "ωB97M-V on a cluster": -2.57}], "agreement": {"margin": 0.03, "all methods but CCSD(T) on a cluster and RPBE and ωB97M-V on a cluster": {"on_each_member's_sign": {"agree": 3, "disagree": 0}, "on_each_pair's_order": {"agree": 3, "disagree": 0}}, "all methods": {"on_each_member's_sign": {"agree": 3, "disagree": 0}, "on_each_pair's_order": {"agree": 3, "disagree": 0}}, "HSE06-D3(BJ) against r²SCAN+rVV10": {"on_each_member's_sign": {"agree": 3, "disagree": 0}, "on_each_pair's_order": {"agree": 3, "disagree": 0}, "mean_difference": -0.09, "mean_absolute_difference_as_percent_of_the_mean_size": 4.0, "mean_absolute_difference_in_changes_between_members_as_percent_of_their_mean_size": 3.6}, "rev-vdW-DF2 against r²SCAN+rVV10": {"on_each_member's_sign": {"agree": 3, "disagree": 0}, "on_each_pair's_order": {"agree": 3, "disagree": 0}, "mean_difference": 0.267, "mean_absolute_difference_as_percent_of_the_mean_size": 11.9, "mean_absolute_difference_in_changes_between_members_as_percent_of_their_mean_size": 16.1}, "ωB97M-V against r²SCAN+rVV10": {"on_each_member's_sign": {"agree": 2, "disagree": 0}, "on_each_pair's_order": {"agree": 1, "disagree": 0}, "mean_difference": -0.12, "mean_absolute_difference_as_percent_of_the_mean_size": 5.7, "mean_absolute_difference_in_changes_between_members_as_percent_of_their_mean_size": 0.0}, "CCSD(T) on a cluster against r²SCAN+rVV10": {"on_each_member's_sign": {"agree": 3, "disagree": 0}, "on_each_pair's_order": {"agree": 3, "disagree": 0}, "mean_difference": -0.06, "mean_absolute_difference_as_percent_of_the_mean_size": 2.7, "mean_absolute_difference_in_changes_between_members_as_percent_of_their_mean_size": 16.1}, "RPBE against r²SCAN+rVV10": {"on_each_member's_sign": {"agree": 3, "disagree": 0}, "on_each_pair's_order": {"agree": 3, "disagree": 0}, "mean_difference": 0.65, "mean_absolute_difference_as_percent_of_the_mean_size": 29.0, "mean_absolute_difference_in_changes_between_members_as_percent_of_their_mean_size": 19.6}}}]}